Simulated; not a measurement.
{"subject": "Diffusion of one Al adatom at an A step (with a square microfacet) of Au(111)", "series": ["Adatoms at an A step (with a square microfacet) of Au(111), in which the adatom changes", "Al adatoms at an A step (with a square microfacet) of metals' close-packed faces, in which the substrate's metal changes"], "substrate": "The cell has Au₈₀ and one adatom, in 11.60 × 11.96 Å at 90°, and is 24.9 Å high. It was cut from the fcc crystal (a = 4.101 Å in r²SCAN+rVV10), with close-packed rows along x, and its lowest 40 atoms are held. The slab is the vicinal (3 2 2) face, whose straight steps have no kinks and lie only four or five rows apart. The clean slab was relaxed in each semilocal method, also from one random shake, which found nothing lower by over 0.02 eV. No other reconstruction was tried, whatever the real face does.", "method": {"r²SCAN+rVV10": "Plane-wave PAW in the DFT code, with a cutoff of 450 eV (the middle of a smooth one), 3 × 3 k-points centred on Γ, Gaussian smearing of 0.15 eV extrapolated to zero, and a dipole correction. Sites and saddles were run without spin, unless a test of each found a lower magnetic state. Each site and saddle is converged to 0.03 eV/Å on DFT's own forces, and each saddle's DFT curvature along its path is negative or nearly zero, unless a doubt says otherwise. Forces had an SCF tolerance of 1e-6 eV an atom, which is looser than the default. Each energy had the default, and the program's search for lower electronic states.", "PBEsol": "Converged in the same way at its own lattice constant (-0.4%), with a cutoff of 420 eV. Its points began at r²SCAN+rVV10's, and it had no search of its own for other sites or paths.", "RPBE": "Converged in the same way at its own lattice constant (+2.4%), with a cutoff of 420 eV. r²SCAN+rVV10's points didn't give its barriers, so it had a search of its own, from those paths.", "search": "The learned potential PET-MAD-S v1.6.0, corrected to this case's 30 r²SCAN+rVV10 points, proposed the structures. From 18 unlike places it found 4 sites and traced 3 paths between sites, and 1 exchange with one surface atom, of which DFT followed the lowest if it came within about 0.6 eV of the hops. Every energy here is DFT's, but which sites a saddle joins, and the stability of each point in other directions, rest on that corrected potential.", "left_out": "The energies have no zero-point or thermal part, and no spin–orbit coupling. The cell is neutral, and the surface has no defects but those named."}, "known_errors": ["Against 5 measured barriers along steps, r²SCAN+rVV10's median error is 35% (0.27 eV), and against 10 measured Ehrlich–Schwoebel barriers it is 0.15 eV (120% of their mean size), with 0.68 eV the worst. PBEsol's are 39% and 136%, and RPBE's 30% and 98%. Always guessing the median measured value would err by 18% and 0.05 eV (44%), so both miss our marks. It was noticed afterwards that one measured descent probably counts from a trap at the step's brink. Counted so, r²SCAN+rVV10's median error falls to 0.10 eV (85%), which still misses. Real steps have kinks, at which descent can be easier. On flat faces, mostly of metals, r²SCAN+rVV10's barriers have a median error of 26% against 87 measurements, which misses our mark of 20%.", "Against 26 measured adsorption energies of metal atoms, nearly all on metals, r²SCAN+rVV10's median error is 26% (0.53 eV; always guessing the measured median gives 15%), and it binds too strongly in 21. That misses our mark of 10%.", "A harder search from other starts, begun on another potential, was made for 7 random cases of this sort (1 slower one had not ended, and may do worse). It changed none of 27 barriers by over 0.03 eV, and 1 more had a value in only one of the searches. Rearranged structures are only met by chance, and it met one over 0.1 eV below the usual search's lowest in none of those cases.", "In 4 random cases at steps, one more layer with a finer k-mesh and more vacuum changed barriers by a mean of 0.02 eV (4% of their mean size) and at most 0.05 eV, and adsorption energies by a mean of 0.01 eV (1% or less of their mean size) and at most 0.01 eV. It changed one case's Ehrlich–Schwoebel barriers by more, from +0.09 to -0.06 eV by a hop, and from -0.07 to -0.16 by exchange. Wider terraces weren't tried. "], "meanings": "An adsorption energy is from the clean slab and the free atom, and is negative where the atom binds. The terrace's hop runs along the step, between the first and second rows behind the edge's own. A barrier for descending counts from the lowest site at the brink, or from the terrace's if the brink has none. An Ehrlich–Schwoebel barrier is the descent's saddle less that of the terrace's hop. In an exchange the adatom takes the place of an atom of the edge, and pushes it out to the step's foot. Exchange on the terrace and along the foot isn't covered, though on some (100) faces it is the terrace's easier move.", "doubts": ["Some of these results are doubtful; see the notes after them."], "energies_eV": {"barrier for hopping on the terrace": {"r²SCAN+rVV10": 0.073, "PBEsol": 0.086, "RPBE": 0.055}, "barrier for hopping along the step's foot": {"r²SCAN+rVV10": 0.701, "PBEsol": 0.718, "RPBE": 0.687}, "barrier for descending by a hop": {"r²SCAN+rVV10": 0.132, "PBEsol": 0.192, "RPBE": 0.115}, "Ehrlich–Schwoebel barrier, by a hop": {"r²SCAN+rVV10": 0.059, "PBEsol": 0.106, "RPBE": 0.06}, "energy at the step's foot, from the terrace": {"r²SCAN+rVV10": -0.97, "PBEsol": -0.955, "RPBE": -0.863}, "adsorption energy at the step's foot": {"r²SCAN+rVV10": -4.574, "PBEsol": -4.684, "RPBE": -3.824}}, "not_found": ["The barrier for descending by exchange isn't given in r²SCAN+rVV10, PBEsol and RPBE. Its saddle lies 0.05, 0.05 and 0.01 eV above the lowest site, but it begins at another site, and in r²SCAN+rVV10 the lowest way to there that was traced takes about 0.07 eV."], "agreement_between_methods": ["The barrier for hopping along the step's foot spans 0.031 eV among these 3 methods, or 4% of their mean size.", "The adsorption energy at the step's foot spans 0.860 eV among these 3 methods, or 20% of their mean size.", "They agree on the sign of each energy that more than one of them gives."], "rates_per_second": {"about": "At 25, 100, 250 and 400 °C, for crossing one copy of that saddle from the site that its barrier counts from, by transition-state theory with no tunnelling or recrossing. Every method takes r²SCAN+rVV10's prefactors, which treat the adatom alone, on a held slab, as a quantum harmonic oscillator. The prefactors haven't been checked against measurements, and an error of 0.1 eV in a barrier changes a rate 49-fold at 25 °C and 5.6-fold at 400 °C.", "hopping on the terrace": {"prefactor": "3.7e12, 3.7e12, 3.7e12, 3.7e12 (from vibrations of 4.6, 5.6 and 7.7 THz at the site, and 7.3 and 7.4 THz across the saddle)", "note": "The barrier is under 3 kT from 25 °C in r²SCAN+rVV10 and RPBE, and from 100 °C in PBEsol. The motion is then no longer by separate hops, and the rate is only a scale.", "r²SCAN+rVV10": "2.1e11, 3.8e11, 7.3e11, 1.0e12", "PBEsol": "1.3e11, 2.5e11, 5.4e11, 8.3e11", "RPBE": "4.3e11, 6.6e11, 1.1e12, 1.4e12", "fastest_over_slowest": "3.3, 2.6, 2, 1.7"}, "hopping along the step's foot": {"prefactor": "7.9e12, 7.7e12, 7.6e12, 7.5e12 (from vibrations of 6.2, 7.3 and 7.8 THz at the site, and 6.2 and 7.6 THz across the saddle)", "r²SCAN+rVV10": "1.1e1, 2.6e3, 1.3e6, 4.3e7", "PBEsol": "5.8e0, 1.6e3, 9.2e5, 3.2e7", "RPBE": "1.9e1, 4.1e3, 1.8e6, 5.4e7", "fastest_over_slowest": "3.3, 2.6, 2, 1.7"}, "descending by a hop": {"prefactor": "3.4e12, 3.4e12, 3.4e12, 3.4e12 (from vibrations of 4.6, 5.6 and 7.7 THz at the site, and 7.5 and 7.7 THz across the saddle)", "note": "The barrier is under 3 kT from 250 °C in r²SCAN+rVV10 and RPBE. The motion is then no longer by separate hops, and the rate is only a scale.", "r²SCAN+rVV10": "2.0e10, 5.6e10, 1.8e11, 3.5e11", "PBEsol": "1.9e9, 8.7e9, 4.8e10, 1.3e11", "RPBE": "3.9e10, 9.6e10, 2.7e11, 4.7e11", "fastest_over_slowest": "20, 11, 5.5, 3.8"}}, "sites_and_saddles_in_r²SCAN+rVV10": {"terrace site": {"nearest_neighbours_A": "2 Au at 2.47, 1 Au at 2.50", "distance_beyond_the_edge's_row_A": -4.06, "height_over_the_edge's_row_A": 1.95, "most_displaced_atom_of_the_slab": "Au, by 0.15 Å", "adatom's_Bader_charge_e": 1.28, "adatom's_Hirshfeld_moment_muB": 0.0, "change_in_the_work_function_eV": -0.27, "atoms_around_the_adatom_A": "Al 0.00 0.00 0.00; Au -1.57 0.35 -1.88; Au 1.57 0.35 -1.88; Au 0.00 -2.11 -1.34; Au 0.00 2.68 -2.30; Au -2.92 -2.06 -1.39; Au 2.92 -2.06 -1.39"}, "saddle on the terrace": {"energy_over_the_terrace_site_eV": 0.073, "nearest_neighbours_A": "1 Au at 2.42, 1 Au at 2.43, 1 Au at 2.58", "distance_beyond_the_edge's_row_A": -3.3, "height_over_the_edge's_row_A": 1.81, "most_displaced_atom_of_the_slab": "Au, by 0.46 Å", "adatom's_Bader_charge_e": 1.35, "adatom's_Hirshfeld_moment_muB": 0.0, "change_in_the_work_function_eV": -0.27, "adatom's_rough_share_of_the_motion_along_the_path": 0.57, "atoms_around_the_adatom_A": "Al 0.00 0.00 0.00; Au 1.20 -1.58 -1.38; Au -0.61 1.29 -1.97; Au -1.90 -1.19 -1.29; Au 2.30 1.01 -1.82; Au -0.53 -3.71 -1.11; Au -0.47 -1.13 -3.88; Au -3.44 1.13 -1.93"}, "saddle of the descent by a hop": {"energy_over_the_terrace_site_eV": 0.132, "nearest_neighbours_A": "2 Au at 2.40", "distance_beyond_the_edge's_row_A": 1.12, "height_over_the_edge's_row_A": 1.47, "most_displaced_atom_of_the_slab": "Au, by 0.27 Å", "adatom's_Bader_charge_e": 1.22, "adatom's_Hirshfeld_moment_muB": 0.0, "change_in_the_work_function_eV": -0.3, "adatom's_rough_share_of_the_motion_along_the_path": 0.97, "atoms_around_the_adatom_A": "Al 0.00 0.00 0.00; Au 1.67 0.68 -1.58; Au -1.67 0.69 -1.58; Au 0.00 3.07 -1.99; Au -1.45 -1.66 -3.29; Au 1.45 -1.66 -3.29; Au 0.00 0.76 -3.96"}, "saddle of the descent by exchange, whose barrier isn't given": {"energy_over_the_terrace_site_eV": 0.046, "nearest_neighbours_A": "2 Au at 2.42, 1 Au at 2.68", "distance_beyond_the_edge's_row_A": -2.53, "height_over_the_edge's_row_A": 1.86, "most_displaced_atom_of_the_slab": "Au, by 0.27 Å", "adatom's_Bader_charge_e": 1.31, "adatom's_Hirshfeld_moment_muB": 0.0, "change_in_the_work_function_eV": -0.29, "adatom's_rough_share_of_the_motion_along_the_path": 0.81, "atoms_around_the_adatom_A": "Al 0.00 0.00 0.00; Au -1.71 -0.51 -1.63; Au 1.71 -0.50 -1.63; Au 0.00 1.81 -1.98; Au 0.00 -2.68 -1.23; Au -2.95 1.90 -2.13; Au 2.95 1.91 -2.13; Au 0.00 -0.39 -4.09"}, "site at the step's foot": {"energy_over_the_terrace_site_eV": -0.97, "nearest_neighbours_A": "2 Au at 2.50, 2 Au at 2.55, 1 Au at 2.70", "distance_beyond_the_edge's_row_A": 2.22, "height_over_the_edge's_row_A": -0.35, "most_displaced_atom_of_the_slab": "Au, by 0.31 Å", "adatom's_Bader_charge_e": 1.72, "adatom's_Hirshfeld_moment_muB": 0.0, "change_in_the_work_function_eV": -0.1, "atoms_around_the_adatom_A": "Al 0.00 0.00 0.00; Au -1.62 -0.29 -1.87; Au 1.62 -0.29 -1.87; Au 1.46 2.09 0.02; Au -1.46 2.09 0.02; Au 0.00 -2.49 -1.05; Au 0.00 2.19 -2.47"}, "saddle along the step's foot": {"energy_over_the_terrace_site_eV": -0.269, "nearest_neighbours_A": "1 Au at 2.45, 1 Au at 2.57, 2 Au at 2.65", "distance_beyond_the_edge's_row_A": 3.08, "height_over_the_edge's_row_A": -0.26, "most_displaced_atom_of_the_slab": "Au, by 0.53 Å", "adatom's_Bader_charge_e": 1.45, "adatom's_Hirshfeld_moment_muB": 0.0, "change_in_the_work_function_eV": -0.12, "adatom's_rough_share_of_the_motion_along_the_path": 0.78, "atoms_around_the_adatom_A": "Al 0.00 0.00 0.00; Au 0.00 0.59 -2.38; Au 0.00 2.56 -0.21; Au 1.43 -1.79 -1.33; Au -1.43 -1.79 -1.34; Au 2.92 0.54 -1.98; Au -2.93 0.54 -1.98; Au 2.90 2.90 -0.32; Au -2.90 2.90 -0.32"}}, "clean_surface": {"work_function_eV": {"r²SCAN+rVV10": 5.18, "PBEsol": 5.22, "RPBE": 4.96}}, "free_atom": {"moment_muB": {"r²SCAN+rVV10": 1.0, "PBEsol": 1.0, "RPBE": 1.0}}, "notes_on_the_results": {"doubts": ["RPBE converged on a lower minimum than the one given, which the search's last paths don't include, so it may have missed a lower site.", "The search met a structure in which the atom has gone beneath the surface, or displaced or reacted with its atoms, and which is 0.14 eV lower in RPBE. So any barriers are those of a metastable adatom, and the barrier to that structure, which wasn't calculated, may be lower."]}, "run_times": ["r²SCAN+rVV10 relaxation of a bulk metal in the DFT code (1 atoms): 8 s on 8 vCPUs (AMD EPYC).", "r²SCAN+rVV10 relaxation of a clean slab (80 atoms): 955 s on 16 vCPUs (Intel Xeon).", "search for sites and paths on the learned potential PET-MAD-S v1.6.0 (81 atoms): 309 s on 8 vCPUs (Intel Xeon).", "r²SCAN+rVV10 single points that steer the search in the DFT code, 5 runs (81 atoms): 12 to 26 s each on one H100.", "search for sites and paths on the learned potential PET-MAD-S v1.6.0, corrected to the DFT points so far, 9 runs (81 atoms): 189 to 2,146 s each on 8 vCPUs (AMD EPYC, Intel Xeon).", "r²SCAN+rVV10 points that settle a minimum, and its search for lower states, in the DFT code, 3 runs (81 atoms): 51 to 98 s each on one H100.", "r²SCAN+rVV10 points that settle a saddle, and its search for lower states, in the DFT code, 4 runs (81 atoms): 48 to 63 s each on one H100.", "r²SCAN+rVV10 single point of a clean slab, with the search for lower states, in the DFT code (80 atoms): 1,278 s on 16 vCPUs (Intel Xeon).", "r²SCAN+rVV10 states of a free atom in the DFT code (1 atoms): 222 s on 8 vCPUs (AMD EPYC).", "r²SCAN+rVV10 single points for the adatom's vibrations in the DFT code, 5 runs (81 atoms): 24 to 33 s each on one H100.", "PBEsol relaxation of a bulk metal in the DFT code (1 atoms): 7 s on 8 vCPUs (AMD EPYC).", "PBEsol relaxation of a clean slab, 2 runs (80 atoms): 139 to 552 s each on 16 vCPUs (Intel Xeon).", "PBEsol single point of a clean slab, with the search for lower states, in the DFT code (80 atoms): 407 s on 16 vCPUs (AMD EPYC).", "PBEsol states of a free atom in the DFT code (1 atoms): 65 s on 8 vCPUs (AMD EPYC).", "PBEsol points that settle a minimum, and its search for lower states, in the DFT code, 2 runs (81 atoms): 31 to 38 s each on one H100.", "PBEsol points that settle a saddle, and its search for lower states, in the DFT code, 4 runs (81 atoms): 41 to 54 s each on one H100.", "RPBE relaxation of a bulk metal in the DFT code (1 atoms): 7 s on 8 vCPUs (AMD EPYC).", "RPBE relaxation of a clean slab, 2 runs (80 atoms): 68 to 495 s each on 16 vCPUs (AMD EPYC, Intel Xeon).", "RPBE single point of a clean slab, with the search for lower states, in the DFT code (80 atoms): 672 s on 16 vCPUs (Intel Xeon).", "RPBE states of a free atom in the DFT code (1 atoms): 41 s on 8 vCPUs (AMD EPYC).", "RPBE points that settle a minimum, and its search for lower states, in the DFT code, 5 runs (81 atoms): 37 to 71 s each on one H100.", "RPBE points that settle a saddle, and its search for lower states, in the DFT code, 6 runs (81 atoms): 39 to 59 s each on one H100.", "RPBE single points that steer the search in the DFT code, 5 runs (81 atoms): 10 to 24 s each on one H100."]}